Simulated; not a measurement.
{"formula": "Mg3Zn7Ga2", "space_group": "R-3m", "property": "Bader charges", "method": {"name": "r²SCAN, with Bader's analysis of the density", "program": "our DFT code", "known_error": "In our tests on over 100 crystals, our DFT code's and VASP's mean charges of an element differed by 0.01 e in the median, and by about 0.3 e at most, in perchlorates, where our DFT code's match a calculation with all the electrons."}, "notes": ["A Bader charge is not an oxidation state: in a salt it's usually smaller, and in an alloy it also counts how the atoms share the space.", "Our own script averages the atoms' charges, and gives any maximum of the density on a bond between two like atoms of a non-metal or metalloid to those atoms.", "Electrons between the atoms, as in an electride, count as an atom's unless the density has a maximum there."], "values": {"mean_charges_e": {"Mg": 1.56, "Zn": -0.51, "Ga": -0.54}, "mean_basin_volumes_Å3": {"Mg": 7.1, "Zn": 19.3, "Ga": 20.8}}, "structure": {"cell": {"a": 5.217, "c": 25.208}, "sites": [["Mg", "3a", 0, 0, 0], ["Mg", "6c", 0, 0, 0.1416], ["Zn", "3b", 0, 0, 0.5], ["Zn", "18h", 0.1635, 0.8365, 0.247], ["Ga", "6c", 0, 0, 0.3338]], "relaxed_in": "r²SCAN", "starting_structure": "a calculated one from the Alexandria database"}, "ground_state": {"method": "r²SCAN", "program": "our DFT code", "energy_above_hull_meV_per_atom": 72, "magnetic_order": "none"}, "run_times": {"this_property": ["Our DFT code, r²SCAN single point with Bader charges (12 atoms, 500 k-points): 36 s on 4 vCPUs (AMD EPYC)."]}}